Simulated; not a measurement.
{"series": "Loss of an alkene from NEt2 in In(NEt2)Z2, in the gas", "what_changes": "the ligand Z, which stays", "about": "These values are gathered from the members' own records, and the series may have further members that aren't given here. A pair of members is compared in the methods that have both. The methods disagree on it if two put it in opposite orders, each by more than any stated margin, and it's otherwise too close to tell if one is within that margin. Signs are counted likewise. A percentage is null where the mean size is within the margin. Agreement between methods doesn't show that they're right.", "quantities": [{"quantity": "the reaction's enthalpy at 298 K, in kJ/mol", "methods_and_checks": ["Single points, in Gaussian bases, on PBE0-D3(BJ) structures, with shared vibrational and spin–orbit terms. CCSD(T) is in a triple-zeta basis, with MP2's correction to quadruple zeta. A member may never have been made. The check that follows covers only the members that are marked as within it. On 16 measured enthalpies of reductive elimination (of H2, CH4, SiH4 or a halogen, mostly from groups 13 and 14), ωB97M-V is off by a mean of 11 kJ/mol (3.7%), and passes the marks that were set beforehand."], "members": [{"member": "InH2(NEt2) (Z = H)", "ωB97M-V": 72.6, "PBE0-D3(BJ)": 86.3, "r²SCAN-D4": 78.4, "ωB97M(2)": 75.7, "CCSD(T)": 71.3}, {"member": "InMe2(NEt2) (Z = Me)", "ωB97M-V": 73.3, "PBE0-D3(BJ)": 86.9, "r²SCAN-D4": 78.5, "ωB97M(2)": 76.6, "CCSD(T)": 72.2}, {"member": "InCl2(NEt2) (Z = Cl)", "note": "The DFT code warned of the saddle in ωB97M-V (changed spin), so that method's value is less sure. Its own record has more doubts.", "ωB97M-V": 76.8, "PBE0-D3(BJ)": 89.6, "r²SCAN-D4": 81.5, "ωB97M(2)": 79.7, "CCSD(T)": 74.4}, {"member": "In(NEt2)3 (Z = NEt2, diethylamido)", "ωB97M-V": 77.4, "PBE0-D3(BJ)": 90.0, "r²SCAN-D4": 81.7, "ωB97M(2)": 78.1, "CCSD(T)": 72.3}], "agreement": {"margin": 4.0, "all methods": {"on_each_member's_sign": {"agree": 4, "disagree": 0}, "on_each_pair's_order": {"agree": 0, "disagree": 0, "too_close_to_tell": 6}}, "PBE0-D3(BJ) against ωB97M-V": {"on_each_member's_sign": {"agree": 4, "disagree": 0}, "on_each_pair's_order": {"agree": 0, "disagree": 0, "too_close_to_tell": 6}, "mean_difference": 13.2, "mean_absolute_difference_as_percent_of_the_mean_size": 17.6, "mean_absolute_difference_in_changes_between_members_as_percent_of_their_mean_size": null}, "r²SCAN-D4 against ωB97M-V": {"on_each_member's_sign": {"agree": 4, "disagree": 0}, "on_each_pair's_order": {"agree": 0, "disagree": 0, "too_close_to_tell": 6}, "mean_difference": 5.0, "mean_absolute_difference_as_percent_of_the_mean_size": 6.7, "mean_absolute_difference_in_changes_between_members_as_percent_of_their_mean_size": null}, "ωB97M(2) against ωB97M-V": {"on_each_member's_sign": {"agree": 4, "disagree": 0}, "on_each_pair's_order": {"agree": 0, "disagree": 0, "too_close_to_tell": 6}, "mean_difference": 2.5, "mean_absolute_difference_as_percent_of_the_mean_size": 3.3, "mean_absolute_difference_in_changes_between_members_as_percent_of_their_mean_size": null}, "CCSD(T) against ωB97M-V": {"on_each_member's_sign": {"agree": 4, "disagree": 0}, "on_each_pair's_order": {"agree": 0, "disagree": 0, "too_close_to_tell": 6}, "mean_difference": -2.47, "mean_absolute_difference_as_percent_of_the_mean_size": 3.3, "mean_absolute_difference_in_changes_between_members_as_percent_of_their_mean_size": null}}}, {"quantity": "the saddle point's enthalpy over the separate reactants at 298 K, in kJ/mol", "methods_and_checks": ["Single points, in Gaussian bases, on PBE0-D3(BJ) structures, with shared vibrational and spin–orbit terms. CCSD(T) is in a triple-zeta basis, with MP2's correction to quadruple zeta. A member may never have been made. The check that follows covers only the members that are marked as within it. A check on 9 measured activation energies (of β-hydride elimination from alkyls of B, Al and Ga, and of the decay of SiH4, Si2H6 and GeH4) missed its marks, as only 5 gave a saddle in PBE0. With ωB97M-V added for such saddles, 9 of the same cases give one, and ωB97M-V is off by a mean of 10 kJ/mol (6.3%), and most on Si2H6, whose saddle lies under its products. Its changes between like molecules are 83% off, and too few are clear for a verdict."], "members": [{"member": "InH2(NEt2) (Z = H)", "ωB97M-V": 273.8, "PBE0-D3(BJ)": 259.6, "r²SCAN-D4": 253.0, "ωB97M(2)": 275.8, "CCSD(T)": 270.8}, {"member": "InMe2(NEt2) (Z = Me)", "ωB97M-V": 259.1, "PBE0-D3(BJ)": 248.3, "r²SCAN-D4": 242.7, "ωB97M(2)": 261.9, "CCSD(T)": 258.6}, {"member": "InCl2(NEt2) (Z = Cl)", "note": "The DFT code warned of the saddle in ωB97M-V (changed spin), so that method's value is less sure. The DFT code warned of the saddle in ωB97M(2) (changed spin), so that method's value is less sure. The DFT code warned of the saddle in r²SCAN-D4 (changed spin, unstable start), so that method's value is less sure.", "ωB97M-V": 284.4, "PBE0-D3(BJ)": 252.6, "r²SCAN-D4": 234.9, "ωB97M(2)": 278.6, "CCSD(T)": 264.5}, {"member": "In(NEt2)3 (Z = NEt2, diethylamido)", "ωB97M-V": 256.4, "PBE0-D3(BJ)": 243.6, "r²SCAN-D4": 233.6, "ωB97M(2)": 255.7, "CCSD(T)": 252.3}], "agreement": {"margin": 4.0, "all methods": {"on_each_member's_sign": {"agree": 4, "disagree": 0}, "on_each_pair's_order": {"agree": 2, "disagree": 2, "too_close_to_tell": 2}}, "PBE0-D3(BJ) against ωB97M-V": {"on_each_member's_sign": {"agree": 4, "disagree": 0}, "on_each_pair's_order": {"agree": 4, "disagree": 1, "too_close_to_tell": 1}, "mean_difference": -17.4, "mean_absolute_difference_as_percent_of_the_mean_size": 6.5, "mean_absolute_difference_in_changes_between_members_as_percent_of_their_mean_size": 65.2}, "r²SCAN-D4 against ωB97M-V": {"on_each_member's_sign": {"agree": 4, "disagree": 0}, "on_each_pair's_order": {"agree": 2, "disagree": 2, "too_close_to_tell": 2}, "mean_difference": -27.4, "mean_absolute_difference_as_percent_of_the_mean_size": 10.2, "mean_absolute_difference_in_changes_between_members_as_percent_of_their_mean_size": 102.6}, "ωB97M(2) against ωB97M-V": {"on_each_member's_sign": {"agree": 4, "disagree": 0}, "on_each_pair's_order": {"agree": 4, "disagree": 0, "too_close_to_tell": 2}, "mean_difference": -0.425, "mean_absolute_difference_as_percent_of_the_mean_size": 1.1, "mean_absolute_difference_in_changes_between_members_as_percent_of_their_mean_size": 28.9}, "CCSD(T) against ωB97M-V": {"on_each_member's_sign": {"agree": 4, "disagree": 0}, "on_each_pair's_order": {"agree": 4, "disagree": 1, "too_close_to_tell": 1}, "mean_difference": -6.87, "mean_absolute_difference_as_percent_of_the_mean_size": 2.6, "mean_absolute_difference_in_changes_between_members_as_percent_of_their_mean_size": 60.1}}}]}